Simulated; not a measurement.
{"formula": "BaSnB12", "space_group": "Fm-3m", "property": "Mössbauer parameters", "of": {"nucleus": "119Sn"}, "method": {"name": "r²SCAN", "program": "dft", "known_error": "In our tests its isomer shifts missed 27 measured ones by 0.12 mm/s on average, and its splittings were typically a quarter off, and too large for tin(II)."}, "notes": ["The parameters are for atoms at rest. Velocities are for the γ ray of 23.87 keV.", "The isomer shift is against CaSnO₃ or SnO₂, from the density at the nucleus by a straight line that is fitted to the measured shifts of 27 sites. How well it ranks similar crystals hasn't been tested.", "The values leave out spin–orbit coupling."], "values": {"sites": {"Sn": {"isomer_shift_mm_per_s": 4.33, "quadrupole_splitting_mm_per_s": 0}}}, "structure": {"cell": {"a": 8.462}, "sites": [["Ba", "4a", 0, 0, 0], ["Sn", "4b", 0.5, 0.5, 0.5], ["B", "48g", 0.1021, 0.25, 0.25]], "relaxed_in": "r²SCAN", "starting_structure": "a calculated one from the Alexandria database"}, "ground_state": {"method": "r²SCAN", "program": "dft", "energy_above_hull_meV_per_atom": 103, "magnetic_order": "none"}, "notes_on_the_results": {"notes": ["By Löwdin's projections, Sn's valence shell holds 1.87 s and 0.94 p electrons. These counts move charge from anions to cations, so they compare only between sites with like neighbours, and to about 0.03 electron. In a few test crystals an s electron was worth about +3.6 mm/s of shift, and a p electron −0.4.", "The remaining notes are on the crystal's structure and ground state.", "At its size, the gap in r²SCAN is typically 20 to 40% too narrow, by our tests, and can be under half the real one."]}, "run_times": {"this_property": ["r²SCAN single point with electric field gradients (14 atoms, 7×7×7 k-mesh): 6 s on 4 vCPUs (AMD EPYC).", "r²SCAN single point (14 atoms, 7×7×7 k-mesh): 6 s on 4 vCPUs (AMD EPYC).", "Together these used 48 vCPU-seconds."]}}